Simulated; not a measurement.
{"formula": "C11H18O3S2", "space_group": "P2_1", "property": "refractive index and optical absorption", "method": {"name": "r²SCAN+rVV10 by independent particles, moved to HSE06's gap, without excitons, local fields, phonons or spin–orbit coupling", "program": "dft", "known_error": "In our tests on three crystals of molecules or rare-gas atoms the refractive index was 6 to 9% too high, partly because their relaxed cells are denser than the measured ones."}, "notes": ["The onsets rest on HSE06's gap, which is too narrow in such crystals, and leave out excitons, which lower a real edge and so take back much of that error, or reverse it. In our two tests, that gap lay 0.3 and 0.4 eV above the measured edge of absorption.", "Coordinates of k are in the reciprocal axes of the conventional cell.", "The remaining notes are on the crystal's structure and ground state.", "In a crystal of molecules, the gap in r²SCAN+rVV10 was typically 35 to 45% narrower than by G₀W₀ in our tests."], "values": {"refractive_index_at_long_wavelengths": 1.68, "electronic_permittivity": 2.81, "refractive_index_at_589_nm": 1.69, "refractive_index_at_589_nm_by_polarisation": {"at 19° from c": 1.68, "along b": 1.69, "at 29° from a": 1.71}, "birefringence_at_long_wavelengths": 0.035, "birefringence_at_589_nm": 0.036, "abbe_number": 52, "onset_of_direct_absorption_at_1_per_μm_eV": 5.23, "onset_above_band_gap_eV": 0.1, "onset_of_direct_absorption_at_10_per_μm_eV": 6.72, "direct_absorption_at_589_nm_per_μm": 0, "efficiency_of_an_ideal_solar_cell_0.5_μm_thick_by_direct_absorption_percent": 0.0}, "structure": {"cell": {"a": 6.392, "b": 9.475, "c": 9.966, "beta": 99.81}, "sites": [["C", "2a", -0.0063, 0.0143, 0.2505], ["C", "2a", 0.1546, 0.3895, 0.7846], ["C", "2a", 0.1931, 0.3088, 0.6592], ["C", "2a", 0.2078, 0.8768, 0.4743], ["C", "2a", 0.2047, 1, 0.9369], ["C", "2a", 0.2841, 0.4089, 0.3058], ["C", "2a", 0.318, 0.7487, 0.9913], ["C", "2a", 0.3223, 0.8736, 0.8959], ["C", "2a", 0.3933, 0.3247, 0.2081], ["C", "2a", 0.3991, 0.7717, 0.7018], ["C", "2a", 0.4152, 0.8318, 0.561], ["H", "2a", 0.0069, 0.0753, 0.1597], ["H", "2a", 0.0649, 0.5858, 0.6784], ["H", "2a", 0.0405, 0.9719, 0.9414], ["H", "2a", 0.0932, 0.3189, 0.8557], ["H", "2a", 0.1238, 0.9492, 0.5321], ["H", "2a", 0.1542, 0.72, 0.9966], ["H", "2a", 0.1701, 0.3416, 0.3469], ["H", "2a", 0.2078, 0.0851, 0.8638], ["H", "2a", 0.2551, 0.3799, 0.5888], ["H", "2a", 0.2045, 0.5033, 0.2605], ["H", "2a", 0.3076, 0.4298, 0.8372], ["H", "2a", 0.3086, 0.2238, 0.6855], ["H", "2a", 0.2806, 0.0347, 0.0379], ["H", "2a", 0.2938, 0.2396, 0.1576], ["H", "2a", 0.3965, 0.6566, 0.9569], ["H", "2a", 0.3961, 0.7758, 0.0941], ["H", "2a", 0.3838, 0.6568, 0.6995], ["H", "2a", 0.4933, 0.751, 0.5071], ["O", "2a", 0.2345, 0.8365, 0.7591], ["O", "2a", 0.4506, 0.4526, 0.4122], ["O", "2a", 0.4653, 0.4144, 0.1109], ["S", "2a", 0.0427, 0.7218, 0.431], ["S", "2a", 0.2643, 0.9697, 0.3248]], "relaxed_in": "r²SCAN+rVV10", "starting_structure": "a measured one from the Crystallography Open Database"}, "ground_state": {"method": "r²SCAN+rVV10", "program": "dft", "energy_above_hull_meV_per_atom": 157, "magnetic_order": "none"}, "notes_on_the_results": {"notes": ["Every transition is moved up by 1.03 eV, which makes the least direct gap 5.13 eV, as in HSE06. That is also its band gap, to within 0.02 eV.", "The transition across r²SCAN+rVV10's least direct gap, at the zone-boundary point k = (0.5, 0, −0.5), is weak: its Kane energy 2|p|²/m is 0.07 eV, as a mean over polarisations. The first transition at that point whose mean Kane energy is 1 eV or more lies 2.59 eV higher.", "Some polarisation reaches 1 per μm at 5.16 eV, and at 6.43 eV all of them do, a spread of 1.27 eV. The first polarisation lies at 36° from c and the last at 44° from c, 81° apart. In between, the strongest absorption falls back to 0.79 per μm, at 6.01 eV.", "Up to 12 eV, the mean ε₂, smoothed by 0.1 eV, has peaks of 0.32 at 5.6 eV, 1.9 at 8.0 eV and 2.7 at 9.5 eV.", "The remaining notes are on the crystal's structure and ground state.", "Its volume ends 8% smaller than in the measured structure from which it began. The calculation leaves out thermal and zero-point expansion."]}, "run_times": {"this_property": ["HSE06 single point with band energies (68 atoms, 12 k-points, bands at 6 k-points): 59 s on 16 vCPUs (Intel Xeon).", "r²SCAN+rVV10 single point with independent-particle optics (68 atoms, 36 k-points, 245 bands, k·p interpolation between the k-points): 66 s on 16 vCPUs (Intel Xeon).", "r²SCAN+rVV10 single point with independent-particle optics (68 atoms, 36 k-points, 1 k-point for the optics, 99 empty bands): 65 s on 16 vCPUs (Intel Xeon).", "Together these used 51 vCPU-minutes."]}}